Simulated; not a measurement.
{"series": "Core levels after a step on α-cristobalite SiO₂(101) with 4.9 single silanols per nm²: TaL₅ binds at O–H and loses L as HL", "what_changes": "the ligand L", "about": "These values are gathered from the members' own records, and the series may have further members that aren't given here. A pair of members is compared in the methods that have both. The methods disagree on it if two put it in opposite orders, each by more than any stated margin, and it's otherwise too close to tell if one is within that margin. Signs are counted likewise. A percentage is null where the mean size is within the margin. Agreement between methods doesn't show that they're right.", "quantities": [{"quantity": "Ta 4f7/2 binding energy from the clean face's vacuum level, in eV", "methods_and_checks": ["Plane-wave PAW DFT in VASP 6.6.1, as the difference of total energies with and without a core hole, corrected on a surface for the hole's periodic images. Each functional takes the same structure, which r²SCAN+rVV10 in our DFT code relaxed, mostly from a learned potential's proposal. Each element's binding energies are tied to one measured line, so the functionals' agreement on their size shows little, and it's their changes between members that test them. The runs have a frozen core, and on our test molecules r²SCAN's 2p shifts of Al, Si, P and S were on average 6 to 7% larger than all-electron PySCF's, by up to 0.6 eV, and some metals' were off by as large a share or more. A small shift whose initial- and final-state parts nearly cancel can be off by a larger one. A member with unlike atoms of an element gives the sort that its note names. Unless the quantity names an element, that atom can be of another element from one member to the next, as the one that binds comes first. Outside metals each face has its own zero, its vacuum level, so a change of binding energy between faces includes that of their potentials, and spectra wouldn't show it as it stands. Members can differ in their site and coverage, and their own records have the known errors."], "members": [{"member": "Cl", "note": "4f7/2 of Ta in Cl4Ta, bonded to 4 Cl, and to 2 O of the surface; its sort is unchecked against measurements", "r²SCAN": 33.1, "HSE06": 33.17, "PBEsol": 32.44}, {"member": "NMe₂", "note": "4f7/2 of Ta in C8H24N4Ta, bonded to 4 N, and to O of the surface; its sort is unchecked against measurements", "r²SCAN": 30.29, "HSE06": 30.26, "PBEsol": 29.77}], "agreement": {"margin": 0.1, "all methods": {"on_each_member's_sign": {"agree": 2, "disagree": 0}, "on_each_pair's_order": {"agree": 1, "disagree": 0}}, "HSE06 against r²SCAN": {"on_each_member's_sign": {"agree": 2, "disagree": 0}, "on_each_pair's_order": {"agree": 1, "disagree": 0}, "mean_difference": 0.02, "mean_absolute_difference_as_percent_of_the_mean_size": 0.2, "mean_absolute_difference_in_changes_between_members_as_percent_of_their_mean_size": 3.6}, "PBEsol against r²SCAN": {"on_each_member's_sign": {"agree": 2, "disagree": 0}, "on_each_pair's_order": {"agree": 1, "disagree": 0}, "mean_difference": -0.59, "mean_absolute_difference_as_percent_of_the_mean_size": 1.9, "mean_absolute_difference_in_changes_between_members_as_percent_of_their_mean_size": 5.0}}}, {"quantity": "shift from the substrate's own line, of a surface atom that the species has changed, in eV", "methods_and_checks": ["Plane-wave PAW DFT in VASP 6.6.1, as the difference of total energies with and without a core hole, corrected on a surface for the hole's periodic images. Each functional takes the same structure, which r²SCAN+rVV10 in our DFT code relaxed, mostly from a learned potential's proposal. Each element's binding energies are tied to one measured line, so the functionals' agreement on their size shows little, and it's their changes between members that test them. The runs have a frozen core, and on our test molecules r²SCAN's 2p shifts of Al, Si, P and S were on average 6 to 7% larger than all-electron PySCF's, by up to 0.6 eV, and some metals' were off by as large a share or more. A small shift whose initial- and final-state parts nearly cancel can be off by a larger one. A member with unlike atoms of an element gives the sort that its note names. Unless the quantity names an element, that atom can be of another element from one member to the next, as the one that binds comes first. Outside metals each face has its own zero, its vacuum level, so a change of binding energy between faces includes that of their potentials, and spectra wouldn't show it as it stands. Members can differ in their site and coverage, and their own records have the known errors."], "members": [{"member": "Cl", "note": "1s of surface O bonded to Si, and to Ta of the species; its sort is unchecked against measurements", "r²SCAN": -0.53, "HSE06": -0.52, "PBEsol": -0.5}, {"member": "NMe₂", "note": "1s of surface O bonded to Si, and to Ta of the species; its sort is unchecked against measurements", "r²SCAN": -1.96, "HSE06": -1.95, "PBEsol": -1.88}], "agreement": {"margin": 0.1, "all methods": {"on_each_member's_sign": {"agree": 2, "disagree": 0}, "on_each_pair's_order": {"agree": 1, "disagree": 0}}, "HSE06 against r²SCAN": {"on_each_member's_sign": {"agree": 2, "disagree": 0}, "on_each_pair's_order": {"agree": 1, "disagree": 0}, "mean_difference": 0.01, "mean_absolute_difference_as_percent_of_the_mean_size": 0.8, "mean_absolute_difference_in_changes_between_members_as_percent_of_their_mean_size": 0.0}, "PBEsol against r²SCAN": {"on_each_member's_sign": {"agree": 2, "disagree": 0}, "on_each_pair's_order": {"agree": 1, "disagree": 0}, "mean_difference": 0.055, "mean_absolute_difference_as_percent_of_the_mean_size": 4.4, "mean_absolute_difference_in_changes_between_members_as_percent_of_their_mean_size": 3.5}}}]}